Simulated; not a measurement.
{"formula": "BaLaAgSe2S", "space_group": "Cmcm", "property": "point defect", "of": {"defect": "Se on S's site"}, "method": {"name": "HSE06 supercell at one k-point, with the atoms held where r²SCAN+rVV10 left them after a search in PBEsol, and corrected for its size", "program": "VASP 6.6.1, with our DFT code for the band gap and the permittivities, and pydefect 0.10.1 for the correction"}, "notes": ["Charges from +2 to −2 were calculated, in a supercell of 48 atoms whose images lie 9.6 Å apart. There, at one mean-value k-point, away from Γ, VASP relaxed 15 defect structures with PBEsol, and then, with r²SCAN+rVV10, the best at each charge that the defect held. A relaxation stops, often at its first step in the second functional, once it is predicted to gain under 4 meV more in the first or 8 meV in the second, and that gain is counted. One that runs out of steps may have up to 50 meV left. The size correction (after Kumagai and Oba) uses a static permittivity of 12.4 to 15.5 by axis.", "VASP then ran HSE06 on one of the defect's structures and on the perfect cell, with the atoms held. Those are the states that were stable in r²SCAN or might become so, and the hybrid hasn't tested any other charge. The valence-band top is the perfect cell's highest level, moved by r²SCAN's step from its k-point to the true top, and the gap of 2.3 eV is HSE06's by our DFT code.", "An electron that might trap itself beside it wasn't sought. Only the nearest neighbours are listed, so longer bonds may be left out.", "The remaining notes are on the crystal's structure and ground state.", "r²SCAN+rVV10 puts Cu's and Ag's filled d levels too high, so such a compound's gap is typically 0.6 to 1.1 eV too narrow, and can close."], "caution": "Some of these results are doubtful; see the notes after them.", "values": {"host_band_gap_eV": 2.31, "stable_charges": [0], "transition_levels": []}, "structure": {"cell": {"a": 4.343, "b": 14.02, "c": 10.804}, "sites": [["Ag", "4c", 0, 0.4732, 0.25], ["Ba", "4c", 0, 0.7399, 0.25], ["La", "4a", 0, 0, 0], ["Se", "8f", 0, 0.3567, 0.0588], ["S", "4c", 0, 0.0755, 0.25]], "relaxed_in": "r²SCAN+rVV10", "starting_structure": "a calculated one from the Open Quantum Materials Database"}, "ground_state": {"method": "r²SCAN+rVV10", "program": "our DFT code", "energy_above_hull_meV_per_atom": 0, "magnetic_order": "none"}, "notes_on_the_results": {"notes": ["The defect is neutral at every Fermi level, with no level found in the gap. No positive state was found to be stable in the gap. No negative state was found to be stable in the gap.", "Counting from the valence-band top, the study from r²SCAN+rVV10's energies, in the same gap, has no level in the gap.", "At a charge of 0, it has 2 Ag at 2.67 Å, 2 La at 2.98 Å and 2 Ba at 3.21 Å, where S had 2 Ag at 2.60 Å, 2 La at 2.90 Å and 2 Ba at 3.17 Å.", "Much of the conduction-band bottom lies on La, whose 4f levels r²SCAN+rVV10 misplaces, so the defect's levels are less sure than usual."], "on_the_method": {"known_error": "This sort of defect wasn't checked systematically, but donors' levels deeper than 0.1 eV were 0.3 eV from measured ones on average, and anion vacancies' 0.5 eV."}}, "run_times": {"this_property": ["Our DFT code, r²SCAN single point, 2 runs (12 atoms): 12 s (48 k-points) and 18 s (144 k-points) on 4 vCPUs (AMD EPYC).", "Our DFT code, r²SCAN single point with band energies (12 atoms, 48 k-points, bands at 52 k-points): 10 s on 16 vCPUs (AMD EPYC).", "Our DFT code, r²SCAN single point with band energies, 2 runs (12 atoms, 48 k-points): 13 s (bands at 16 k-points) and 14 s (bands at 8 k-points) on 4 vCPUs (AMD EPYC).", "Our DFT code, HSE06 single point with band energies (12 atoms, 48 k-points, bands at 2 k-points): 4.6 min on 16 vCPUs (Intel Xeon).", "Our DFT code, r²SCAN single point with band energies (12 atoms, 81 k-points, bands at 4 k-points): 21 s on 4 vCPUs (Intel Xeon).", "Our DFT code, r²SCAN DFPT Γ-point phonons, permittivity and Born charges with their ground state (12 atoms, 48 k-points, further k-points of its own for the field's response): 55 s on 16 vCPUs (AMD EPYC).", "pydefect, finite-size charge corrections, 14 runs: 2 to 4 s each on 4 vCPUs (AMD EPYC), summing to 32 s.", "Its runs, timed or not, include those on the perfect crystal, and the semilocal search for the defect's structures."]}}